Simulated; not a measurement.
{"material": "amorphous SiO₂/largely crystalline HfO₂ with an oxide layer of 50% Sn and 50% W, at 10.9×10¹⁴ cations/cm²", "family": "thinner and thicker dipole layers between amorphous silica and largely crystalline hafnia", "design": {"dopant": "W", "codopant": "Sn", "share": 50, "cations": 12}, "added_cations_1e14_per_cm2": {"Sn": 5.44, "W": 5.44}, "method": "Learned potentials made this structure. NEP89 quenched the two films, and PET-MAD relaxed them, and then, with every mass set to 25 u, melted the middle of the stack at 5000 K, held it at 3200 K for 4.5 ps, cooled it to 1400 K in 9 ps and then to 100 K, and relaxed it. r²SCAN at 500 eV (PAW, Γ point, dipole correction) then relaxed it for up to 12 steps, towards 0.12 eV/Å. Atoms tagged 0 stayed where the potentials put them, and those tagged 2 moved as one body. The undoped stacks' and crystalline oxides' values were calculated beforehand in the DFT code, with the same PAW files. A threshold shift is the vacuum step of a blank, which is the same stack with a layer of HfO₂, less this stack's. The blank's layer has as many cations as this one. What HSE06 adds to the blank is taken from a blank with eight. No cell was tested for whether bonds still join the silica to the hafnia.", "check_against_measurements": "At this dose the method failed its check. With La, Al and Y, mean shifts from the blank were 0.37 V off, where predicting no shift gives 0.29, though the three came out in the measured order. From the stack with no layer, which wasn't the check's zero, they were 0.20 V off. The measured values were interpolated or scaled from other doses, and the other elements and quantities are unchecked at this one. No measured shift was compared for Sn. No measured shift was compared for W.", "limits": "There is no silicon channel, gate metal or fixed charge, and the layer was put at the interface by hand. The potentials have no explicit long-range electrostatics. PET-MAD's energies favour large dipoles more than r²SCAN's do, so it probably exaggerates differences between layers. The slab's free faces can set its gap. The melt's height is fixed by an assumed volume for each oxide, which the added thickness mostly repeats.", "note": "This is one small glass. Its step scatters from glass to glass by 0.6 to 1.2 V, depending on the layer, so only the mean of many is a prediction. A state's shares are as the DFT code divides it among the atoms, and another division would give other shares.", "zero_of_the_shifts": "The blank only adds HfO₂ to HfO₂, which should shift nothing, yet its vacuum step lies 0.41 ± 0.05 V from that of the stack with no layer, for an unknown cause. So the zero of these shifts is unsure by about that much, and those from the blank were mostly more negative than the measured ones.", "threshold_shift_of_all_cells_V": {"mean": -0.424, "standard_error": 0.084, "cells": 115, "mean_from_the_stack_with_no_layer": -0.031}, "r2SCAN": {"vacuum_step_hafnia_less_silica_eV": -0.571, "slab_gap_eV": 1.892, "highest_filled_state_shares": {"Si": 0.0, "O": 0.95, "Hf": 0.05, "W": 0.0, "Sn": 0.0}, "lowest_empty_state_shares": {"Si": 0.02, "O": 0.45, "Hf": 0.0, "W": 0.31, "Sn": 0.22}, "threshold_shift_V": -0.744, "largest_force_left_eV_per_angstrom": 0.06, "dopants": {"Sn": {"effective_coordination_number": 4.82, "oxygen_bond_angstrom": 2.016, "share_of_its_oxygens_on_Si": 0.28, "share_of_its_oxygens_on_Hf": 0.38}, "W": {"effective_coordination_number": 4.71, "oxygen_bond_angstrom": 1.849, "share_of_its_oxygens_on_Si": 0.17, "share_of_its_oxygens_on_Hf": 0.38}}, "Si_O_Si_bridges": 41, "oxygens_on_one_Si": 14, "O_O_bonds": 0}, "structure_from_the_learned_potentials": {"cell_angstrom": [10.5, 10.5, 32.0], "elements": "Si Si Si Si O Si O O O O O O O O Si O Si O O O O Si Si O Si O Si Si O Si O Si O O Si O O Si Si O Si O O O Si O Si O O O O O O O O Si O O O Si O O O O O O Si O O O Si O O O O Hf Hf Hf O O Hf O Hf O Hf O O Hf O O Hf Hf O O Hf Hf O O Hf Hf O O O O Hf O O Hf O Hf O O Hf O O O O O O O Hf O O O O Hf Hf O O O O O Hf Hf O O O O O O O O Hf Hf O O O O W O O Sn O Sn O O O O O O Sn W O O Sn O O O Sn O W O O O O O O O O O O Sn O W W W", "tags": "101101010100101010011001100100000010100100011100110111110010110101011110122222222111122111122121111111221112212121212212111211212211122212122222111111111111111111111111111111111111111111", "positions_angstrom": [[2.976, 9.136, 12.195], [0.029, 0.477, 6.468], [4.592, 3.701, 12.563], [1.367, 0.998, 10.15], [0.359, 4.674, 5.829], [9.957, 3.337, 10.829], [9.82, 3.483, 7.851], [9.758, 3.436, 12.418], [0.684, 6.24, 8.039], [6.841, 9.152, 12.074], [0.181, 1.954, 5.817], [3.672, 9.9, 8.121], [9.774, 7.342, 11.037], [10.15, 7.222, 5.84], [4.086, 4.173, 9.604], [7.643, 7.976, 5.918], [1.282, 5.565, 9.433], [6.54, 6.491, 7.716], [8.519, 3.264, 5.548], [5.985, 10.031, 9.701], [5.92, 10.284, 14.272], [5.299, 6.483, 8.728], [2.772, 0.63, 7.519], [4.501, 2.243, 13.37], [7.185, 9.223, 10.47], [7.267, 3.893, 7.771], [9.726, 9.904, 8.989], [2.253, 7.617, 16.946], [4.418, 3.445, 8.22], [9.18, 8.419, 6.345], [9.658, 9.838, 5.669], [4.358, 3.107, 6.65], [4.987, 6.878, 5.638], [2.139, 1.494, 8.747], [7.182, 5.381, 12.95], [1.559, 10.446, 6.677], [1.705, 6.807, 10.385], [0.732, 6.16, 6.409], [6.57, 6.749, 6.128], [4.884, 7.853, 9.424], [3.713, 6.039, 6.3], [9.44, 8.628, 7.964], [3.912, 6.239, 7.904], [4.198, 3.385, 11.028], [4.49, 9.395, 9.452], [1.39, 8.767, 12.061], [8.556, 4.02, 8.726], [9.779, 0.637, 7.913], [3.682, 4.775, 13.308], [7.952, 5.571, 11.554], [2.232, 6.563, 5.907], [0.127, 1.998, 10.335], [5.263, 5.302, 9.827], [7.427, 7.666, 10.022], [8.478, 3.266, 10.131], [8.522, 6.52, 10.376], [7.074, 5.351, 5.478], [8.817, 5.601, 9.049], [3.761, 7.765, 12.69], [9.993, 3.36, 6.24], [0.252, 4.66, 10.336], [2.129, 1.092, 11.565], [3.708, 4.437, 5.952], [0.665, 10.037, 9.755], [3.584, 1.677, 6.561], [6.153, 5.446, 15.97], [7.146, 3.866, 6.146], [2.552, 4.593, 9.374], [3.602, 9.596, 10.777], [8.545, 10.011, 10.092], [0.786, 7.332, 11.618], [5.812, 2.971, 5.916], [9.331, 5.636, 17.251], [0.708, 6.754, 26.47], [7.712, 6.754, 26.462], [4.211, 0.135, 24.992], [5.96, 2.8, 26.092], [7.711, 0.137, 24.994], [5.961, 4.27, 24.7], [9.463, 6.799, 24.507], [9.46, 2.799, 26.099], [7.445, 0.112, 22.844], [5.971, 5.862, 21.97], [2.495, 1.672, 18.596], [0.051, 5.526, 18.785], [5.962, 6.798, 24.507], [9.461, 4.27, 24.708], [10.43, 8.908, 20.026], [3.787, 10.211, 18.145], [9.563, 8.915, 21.916], [9.367, 0.637, 22.17], [7.711, 5.385, 24.989], [7.707, 3.947, 26.52], [1.723, 8.22, 21.015], [0.711, 5.387, 24.995], [3.312, 8.855, 19.81], [5.723, 0.788, 21.001], [1.519, 9.43, 18.822], [0.689, 2.226, 19.422], [7.726, 3.636, 20.04], [2.93, 6.642, 15.711], [7.651, 3.656, 17.746], [2.457, 1.551, 24.51], [2.46, 9.523, 24.708], [5.664, 9.451, 21.951], [6.306, 3.894, 21.568], [9.996, 6.718, 20.368], [0.709, 0.137, 24.995], [5.962, 1.547, 24.509], [6.039, 2.089, 22.46], [2.457, 6.801, 24.511], [5.52, 8.988, 19.886], [4.211, 5.386, 24.991], [4.157, 5.596, 22.866], [4.212, 6.752, 26.465], [2.295, 5.663, 20.55], [9.46, 9.522, 24.703], [4.212, 3.945, 26.518], [4.28, 0.014, 22.99], [5.962, 9.519, 24.703], [4.456, 1.264, 19.33], [1.904, 9.061, 16.329], [7.87, 5.636, 22.858], [0.71, 1.505, 26.47], [4.156, 5.184, 17.656], [9.396, 6.897, 22.345], [2.46, 2.799, 26.095], [8.248, 1.632, 13.489], [7.709, 9.196, 26.52], [0.708, 9.197, 26.52], [0.749, 0.452, 22.912], [4.786, 5.832, 20.157], [2.63, 1.309, 22.359], [2.459, 8.05, 26.096], [4.211, 9.194, 26.519], [0.711, 3.947, 26.522], [4.027, 3.252, 19.842], [7.711, 1.504, 26.469], [10.154, 0.513, 20.292], [4.21, 1.503, 26.464], [2.461, 4.272, 24.706], [9.46, 1.55, 24.513], [5.961, 8.048, 26.092], [9.46, 8.048, 26.093], [0.424, 0.988, 17.594], [0.986, 6.375, 12.945], [6.486, 2.189, 19.194], [1.662, 4.2, 18.679], [6.421, 8.529, 13.833], [7.926, 8.417, 14.568], [6.702, 2.864, 15.522], [2.288, 1.256, 13.632], [6.186, 4.053, 12.79], [7.114, 7.688, 19.607], [5.241, 7.872, 15.316], [3.237, 10.083, 13.468], [1.141, 6.883, 17.802], [6.262, 7.272, 17.815], [3.617, 7.657, 17.886], [4.848, 1.865, 17.304], [8.176, 4.628, 16.052], [3.456, 4.842, 19.365], [3.244, 0.183, 20.667], [4.138, 8.03, 21.767], [2.538, 6.781, 22.288], [8.685, 8.684, 19.099], [9.722, 3.705, 19.534], [8.29, 2.288, 21.533], [2.778, 6.425, 13.726], [4.152, 2.575, 22.538], [2.049, 0.272, 17.296], [0.212, 0.737, 13.975], [1.309, 2.967, 13.873], [7.381, 5.695, 20.064], [2.504, 1.052, 15.736], [6.967, 7.762, 21.69], [1.52, 2.425, 21.142], [9.527, 3.094, 15.513], [7.364, 0.561, 17.015], [0.683, 6.045, 22.835], [6.295, 6.727, 13.194], [6.364, 1.67, 13.97], [8.214, 5.139, 14.153], [6.615, 2.077, 17.282], [9.973, 2.37, 13.937], [5.068, 6.649, 16.701]]}, "structure_after_r2SCAN": {"cell_angstrom": [10.5, 10.5, 32.0], "elements": "Si Si Si Si O Si O O O O O O O O Si O Si O O O O Si Si O Si O Si Si O Si O Si O O Si O O Si Si O Si O O O Si O Si O O O O O O O O Si O O O Si O O O O O O Si O O O Si O O O O Hf Hf Hf O O Hf O Hf O Hf O O Hf O O Hf Hf O O Hf Hf O O Hf Hf O O O O Hf O O Hf O Hf O O Hf O O O O O O O Hf O O O O Hf Hf O O O O O Hf Hf O O O O O O O O Hf Hf O O O O W O O Sn O Sn O O O O O O Sn W O O Sn O O O Sn O W O O O O O O O O O O Sn O W W W", "tags": "101101010100101010011001100100000010100100011100110111110010110101011110122222222111122111122121111111221112212121212212111211212211122212122222111111111111111111111111111111111111111111", "positions_angstrom": [[2.986, 9.028, 12.13], [0.029, 0.477, 6.468], [4.653, 3.593, 12.472], [1.362, 0.992, 10.134], [0.359, 4.674, 5.829], [9.963, 3.339, 10.82], [9.82, 3.483, 7.851], [9.782, 3.451, 12.409], [0.684, 6.24, 8.039], [6.855, 9.166, 12.059], [0.181, 1.954, 5.817], [3.672, 9.9, 8.121], [9.75, 7.393, 10.982], [10.15, 7.222, 5.84], [4.104, 4.166, 9.598], [7.643, 7.976, 5.918], [1.289, 5.564, 9.423], [6.54, 6.491, 7.716], [8.519, 3.264, 5.548], [5.978, 10.044, 9.7], [5.985, 10.232, 14.29], [5.299, 6.483, 8.728], [2.772, 0.63, 7.519], [4.606, 2.138, 13.252], [7.182, 9.231, 10.463], [7.267, 3.893, 7.771], [9.726, 9.904, 8.989], [2.169, 7.411, 16.686], [4.418, 3.445, 8.22], [9.18, 8.419, 6.345], [9.658, 9.838, 5.669], [4.358, 3.107, 6.65], [4.987, 6.878, 5.638], [2.139, 1.494, 8.747], [7.18, 5.368, 12.887], [1.559, 10.446, 6.677], [1.684, 6.828, 10.352], [0.732, 6.16, 6.409], [6.57, 6.749, 6.128], [4.894, 7.857, 9.405], [3.713, 6.039, 6.3], [9.44, 8.628, 7.964], [3.912, 6.239, 7.904], [4.27, 3.277, 10.938], [4.496, 9.393, 9.438], [1.377, 8.746, 12.054], [8.556, 4.02, 8.726], [9.779, 0.637, 7.913], [3.645, 4.605, 13.177], [7.987, 5.57, 11.514], [2.232, 6.563, 5.907], [0.122, 1.986, 10.344], [5.264, 5.308, 9.831], [7.411, 7.679, 9.992], [8.484, 3.257, 10.125], [8.51, 6.541, 10.347], [7.074, 5.351, 5.478], [8.817, 5.601, 9.049], [3.728, 7.618, 12.529], [9.993, 3.36, 6.24], [0.259, 4.652, 10.31], [2.167, 1.097, 11.514], [3.708, 4.437, 5.952], [0.665, 10.03, 9.749], [3.584, 1.677, 6.561], [6.008, 5.292, 15.683], [7.146, 3.866, 6.146], [2.572, 4.605, 9.415], [3.563, 9.558, 10.724], [8.542, 10.022, 10.081], [0.746, 7.339, 11.574], [5.812, 2.971, 5.916], [9.194, 5.484, 17.159], [0.533, 6.533, 26.156], [7.536, 6.533, 26.149], [4.036, -0.086, 24.678], [5.785, 2.579, 25.779], [7.535, -0.084, 24.68], [5.785, 4.049, 24.386], [9.287, 6.578, 24.193], [9.284, 2.578, 25.786], [7.277, -0.096, 22.539], [5.787, 5.714, 21.696], [2.408, 1.412, 18.356], [0.023, 5.338, 18.607], [5.786, 6.577, 24.193], [9.286, 4.049, 24.395], [10.281, 8.765, 19.775], [3.655, 9.942, 17.885], [9.399, 8.742, 21.642], [9.208, 0.464, 21.902], [7.536, 5.164, 24.676], [7.531, 3.726, 26.206], [1.582, 8.063, 20.795], [0.536, 5.166, 24.682], [3.185, 8.599, 19.563], [5.563, 0.622, 20.76], [1.385, 9.171, 18.547], [0.585, 2.047, 19.132], [7.626, 3.511, 19.837], [2.937, 6.484, 15.468], [7.429, 3.581, 17.62], [2.282, 1.33, 24.196], [2.284, 9.302, 24.395], [5.529, 9.289, 21.698], [6.115, 3.74, 21.264], [9.862, 6.59, 20.083], [0.533, -0.084, 24.682], [5.787, 1.326, 24.196], [5.895, 1.954, 22.187], [2.281, 6.58, 24.198], [5.416, 8.839, 19.614], [4.035, 5.165, 24.677], [3.954, 5.358, 22.547], [4.037, 6.531, 26.152], [2.103, 5.531, 20.119], [9.284, 9.301, 24.39], [4.036, 3.724, 26.204], [4.07, -0.261, 22.686], [5.786, 9.298, 24.389], [4.371, 0.991, 19.053], [1.818, 8.842, 16.05], [7.696, 5.425, 22.558], [0.535, 1.284, 26.157], [4.023, 4.957, 17.353], [9.206, 6.722, 22.06], [2.285, 2.578, 25.782], [8.277, 1.554, 13.3], [7.534, 8.975, 26.206], [0.532, 8.976, 26.207], [0.594, 0.245, 22.6], [4.618, 5.57, 19.874], [2.481, 1.082, 22.059], [2.284, 7.828, 25.783], [4.036, 8.973, 26.206], [0.535, 3.726, 26.209], [3.981, 3.003, 19.477], [7.535, 1.283, 26.155], [10.012, 0.354, 20.029], [4.034, 1.282, 26.151], [2.285, 4.051, 24.393], [9.284, 1.329, 24.199], [5.786, 7.827, 25.779], [9.284, 7.827, 25.779], [0.322, 0.771, 17.343], [0.915, 6.315, 12.851], [6.554, 1.887, 19.005], [1.56, 3.909, 18.38], [6.446, 8.48, 13.812], [7.952, 8.322, 14.533], [6.734, 2.755, 15.413], [2.265, 1.118, 13.55], [6.209, 4.042, 12.694], [7.024, 7.548, 19.379], [5.223, 7.822, 15.2], [3.308, 9.989, 13.368], [1.059, 6.594, 17.444], [6.143, 7.004, 17.637], [3.502, 7.431, 17.669], [4.939, 1.436, 17.032], [8.062, 4.491, 15.938], [3.343, 4.592, 19.034], [3.136, -0.057, 20.372], [4.037, 7.745, 21.439], [2.36, 6.54, 21.964], [8.546, 8.571, 18.811], [9.628, 3.544, 19.332], [8.132, 2.148, 21.335], [2.741, 6.255, 13.513], [3.994, 2.344, 22.259], [1.939, 0.023, 17.079], [0.192, 0.637, 13.84], [1.316, 2.86, 13.829], [7.236, 5.569, 19.858], [2.473, 0.876, 15.573], [6.842, 7.601, 21.457], [1.42, 2.231, 20.839], [9.487, 2.987, 15.427], [7.642, 0.469, 16.781], [0.503, 5.824, 22.508], [6.286, 6.71, 13.094], [6.429, 1.575, 13.862], [8.206, 5.118, 14.091], [6.669, 1.83, 17.143], [9.986, 2.29, 13.858], [4.96, 6.478, 16.469]]}, "run_times": ["melt and quench of 2 cells with the learned potential PET-MAD, 64 runs (186 atoms): 2,515 to 9,291 s each on 4 vCPUs (AMD EPYC, Intel Xeon).", "r²SCAN relaxation, 127 runs (186 atoms): 167 to 864 s each on 16 vCPUs (AMD EPYC, Intel Xeon).", "HSE06 single point, 4 runs (186 atoms): 613 to 890 s each on 16 vCPUs (AMD EPYC)."]}